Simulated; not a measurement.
{"formula": "AuInSnSe3", "space_group": "Cmcm", "property": "spin–orbit splittings at the band edges", "method": {"name": "r²SCAN with spin–orbit coupling", "program": "dft", "known_error": "In our tests on 11 semiconductors with no atom heavier than tellurium, r²SCAN's split-off energies were typically 5% under the measured ones (in Carrier and Wei, arXiv:cond-mat/0403409), while its gaps are usually too narrow, and its spin splittings have had only one test against measurement (Sakano et al., arXiv:1205.3005)."}, "notes": ["The bands, and so the gap, were made self-consistent with spin–orbit coupling, with no atom moved.", "The crystal has an inversion, which with time reversal keeps every level twofold, so no band's spins are split.", "Coordinates of k are in the reciprocal axes of the conventional cell."], "caution": "The crystal's structure or ground state is in some doubt; see the notes after the results.", "structure": {"cell": {"a": 3.977, "b": 14.093, "c": 10.732}, "sites": [["Au", "4c", 0, 0.339, 0.25], ["In", "4a", 0, 0, 0], ["Sn", "4c", 0, 0.6898, 0.25], ["Se", "4c", 0, 0.0508, 0.25], ["Se", "8f", 0, 0.3671, 0.0232]], "relaxed_in": "r²SCAN+rVV10", "starting_structure": "a calculated one from the Open Quantum Materials Database"}, "values": {"r²SCAN_gap_without_the_coupling_eV": 0.41, "r²SCAN_gap_with_the_coupling_eV": 0.35, "valence_top_at": "near k = (0, 0, 0.29)", "conduction_bottom_at": "near k = (0.29, 1, 0)", "valence_spin_splitting_meV": 0, "valence_spin_splitting_coefficient_α_eV_Å": 0, "conduction_spin_splitting_meV": 0, "conduction_spin_splitting_coefficient_α_eV_Å": 0}, "ground_state": {"method": "r²SCAN+rVV10", "program": "dft", "energy_above_hull_meV_per_atom": 29, "magnetic_order": "none"}, "notes_on_the_results": {"notes": ["Without the coupling, neither edge is a threefold level that lies clear of the other bands, so no split-off energy is given.", "The remaining notes are on the crystal's structure and ground state.", "In r²SCAN+rVV10, a gap as narrow as this crystal's is often half the real one, or less."]}, "run_times": {"this_property": ["r²SCAN single point, 2 runs (12 atoms): 16 s (48 k-points) and 24 s (144 k-points) on 4 vCPUs (AMD EPYC).", "r²SCAN single point with band energies (12 atoms, 96 k-points, bands at 100 k-points): 13 s on 16 vCPUs (AMD EPYC).", "r²SCAN single point with band energies, 2 runs (12 atoms, 96 k-points): 25 s (bands at 18 k-points) and 29 s (bands at 23 k-points) on 4 vCPUs (AMD EPYC).", "r²SCAN+SOC single point with band energies (12 atoms, 81 k-points, with a search for the band edges over many further k-points): 17 s on 16 vCPUs (AMD EPYC).", "Together these used 14 vCPU-minutes."]}}